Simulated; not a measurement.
{"formula": "CrMn3Ni12", "space_group": "P4/mmm", "property": "electric field gradients and quadrupole couplings", "method": {"name": "r²SCAN", "program": "our DFT code", "known_error": "In our tests on 74 crystals, none a known magnet or with a U, 83 quadrupole couplings lay typically 10% from the measured ones, but small ones can be far off, and in four salts with nearly degenerate d orbitals Fe's Mössbauer splittings were mostly 1.6 to 3 times too large."}, "notes": ["The gradients are for atoms at rest. Vzz is the tensor's principal value of largest size. A coupling is the size of eQVzz/h, for the isotope's tabulated quadrupole moment Q (Stone, IAEA, INDC(NDS)-0833, 2021). A site's number counts its element's sites in the structure's order.", "The gradients are those of the magnetic state, whose order, uneven filling of the orbitals or slight distortion can give a site a gradient or an asymmetry that the structure's symmetry forbids. Where it makes a site's atoms differ, the largest is given. An NQR line leaves out the hyperfine field of that order, which would split it.", "The remaining notes are on the crystal's structure and ground state.", "r²SCAN puts the magnetic metals Cr, Fe and Co too low in energy beside many of their compounds, so one that has been made can seem unstable, most of all where that element is among its competing phases.", "r²SCAN can give a metal moments that are too large, or that the real one lacks, and can choose the wrong order."], "caution": "Some of these results are doubtful; see the notes after them.", "structure": {"cell": {"a": 3.54, "c": 14.176}, "sites": [["Cr", "1a", 0, 0, 0], ["Mn", "1b", 0, 0, 0.5], ["Mn", "2g", 0, 0, 0.2499], ["Ni", "1c", 0.5, 0.5, 0], ["Ni", "1d", 0.5, 0.5, 0.5], ["Ni", "2h", 0.5, 0.5, 0.249], ["Ni", "4i", 0, 0.5, 0.1235], ["Ni", "4i", 0, 0.5, 0.3746]], "relaxed_in": "r²SCAN", "starting_structure": "a calculated one from the Alexandria database"}, "values": {"sites": {"Cr": {"Vzz_1e21_V_per_m2": 1.75, "asymmetry": 0.0, "isotope": "53Cr", "quadrupole_coupling_size_MHz": 6.34, "highest_NQR_line_MHz": 3.17}, "Mn1": {"Vzz_1e21_V_per_m2": 0.02}, "Mn2": {"Vzz_1e21_V_per_m2": 0.22, "asymmetry": 0.0, "Vzz_axis": "along c", "isotope": "55Mn", "quadrupole_coupling_size_MHz": 1.75, "highest_NQR_line_MHz": 0.524}, "Ni1": {"Vzz_1e21_V_per_m2": -0.18, "asymmetry": 0.0, "isotope": "61Ni", "quadrupole_coupling_size_MHz": 0.687, "highest_NQR_line_MHz": 0.344}, "Ni2": {"Vzz_1e21_V_per_m2": 1.04, "asymmetry": 0.0, "isotope": "61Ni", "quadrupole_coupling_size_MHz": 4.06, "highest_NQR_line_MHz": 2.03}, "Ni3": {"Vzz_1e21_V_per_m2": 1.18, "asymmetry": 0.0, "isotope": "61Ni", "quadrupole_coupling_size_MHz": 4.61, "highest_NQR_line_MHz": 2.31}, "Ni4": {"Vzz_1e21_V_per_m2": 0.53, "asymmetry": 0.67, "isotope": "61Ni", "quadrupole_coupling_size_MHz": 2.08, "highest_NQR_line_MHz": 1.11}, "Ni5": {"Vzz_1e21_V_per_m2": 0.97, "asymmetry": 0.2, "isotope": "61Ni", "quadrupole_coupling_size_MHz": 3.78, "highest_NQR_line_MHz": 1.9}}}, "ground_state": {"method": "r²SCAN", "program": "our DFT code", "energy_above_hull_meV_per_atom": 8, "magnetic_order": "ferromagnetic"}, "notes_on_the_results": {"notes": ["By Löwdin's projections, Mn1's d orbitals hold 5.73 electrons, and dxy + dx²−y² − (dxz + dyz)/2 − dz² is 0.00, with z along the axis of Vzz; Mn2's d orbitals hold 5.72 electrons, and dxy + dx²−y² − (dxz + dyz)/2 − dz² is +0.01, with z along the axis of Vzz. These counts move charge from anions to cations, so they compare only between sites with like neighbours, and to about 0.03 electron. A positive imbalance makes Vzz more positive, but uneven p orbitals, which aren't counted, often outweigh it.", "The gradient at Ni1, Ni2, Ni3, Ni4 and Ni5 is less sure than the known error says. In our repeats of gradients over 0.3 × 10²¹ V/m² that passed our other checks, our DFT code's and VASP's sizes differed by over a quarter at 17 of 48 sites of Ni and 12 of 44 of Ir, against 4% of all others.", "At Cr, Ni1, Ni2, Ni3, Ni4 and Ni5, a coarser mesh of k-points may change the gradient by up to a quarter, or by 0.04 × 10²¹ V/m² where it is small.", "At Mn1 the asymmetry comes out as 0.00, with Vzz along c, and 55Mn's coupling and highest NQR line as 0.131 and 0.039 MHz. Only Vzz is given as a value, and it shows only that the gradient is near zero, since in a metal so small a one may be mostly the k-mesh's noise."]}, "run_times": {"this_property": ["Our DFT code, r²SCAN single point with electric field gradients, 2 runs (16 atoms, spin-polarised): 58 s (484 k-points) and 81 s (1,014 k-points) on 16 vCPUs (AMD EPYC).", "Our DFT code, r²SCAN single point (16 atoms, 1,176 k-points, spin-polarised): 1.8 min on 16 vCPUs (AMD EPYC).", "Together these used 65 vCPU-minutes."]}}